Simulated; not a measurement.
{"formula": "Pt2Sc2O7", "space_group": "Fd-3m", "property": "Seebeck coefficient against doping and temperature", "of": {"carriers": "electrons"}, "method": {"name": "Boltzmann equation at a constant relaxation time, on r²SCAN's bands with spin–orbit coupling", "program": "The DFT code and BoltzTraP2 26.3.1", "known_error": "In our only tests with gaps over 1 eV in r²SCAN, on three oxides and TiCoSb, whose gaps reach 2.2 eV, it fell short of all 14 measured coefficients, typically by a third."}, "notes": ["BoltzTraP2 interpolated the bands from 42 k-points that symmetry leaves distinct, and misses further points near the edges by about 1 meV.", "Each mass is that of one parabolic band with as many electrons and the same conductivity or Seebeck coefficient.", "While one sign of carrier conducts, the coefficient depends on how the relaxation time changes with energy, and not on its length. The second set of values has scattering in proportion to the density of states, which in doped crystals missed measurements by more, nearly always falling short, and sometimes had the wrong sign.", "The highest power factor is sought among the dopings of 10¹⁷ to 10²¹ per cm³ that give the coefficient the carriers' own sign, and leave the Fermi level within 0.5 eV of the gap.", "Doping only moves the Fermi level in the static crystal's bands, which is crude at 10²¹ per cm³. Phonon drag and polarons are left out, and whether the crystal can be so doped or so heated isn't calculated.", "The remaining notes are on the crystal's structure and ground state.", "In our tests on compounds of Rh, Ir, Pd, Pt or Au with oxygen or a halogen, the gap in r²SCAN was typically 30 to 50% narrower than HSE06's, which may itself be too wide."], "structure": {"origin_choice": 2, "cell": {"a": 9.86}, "sites": [["Pt", "16c", 0, 0, 0], ["Sc", "16d", 0.5, 0.5, 0.5], ["O", "8b", 0.375, 0.375, 0.375], ["O", "48f", 0.3486, 0.125, 0.125]], "relaxed_in": "r²SCAN", "starting_structure": "a calculated one from the Materials Project"}, "values": {"net_doping_per_cm3": [1e+18, 1e+19, 1e+20, 1e+21], "seebeck_coefficient_microvolt_per_K": {"300 K": [-562, -365, -178, -50], "600 K": [-650, -452, -258, -93], "900 K": [-702, -503, -307, -128]}, "seebeck_coefficient_with_scattering_by_density_of_states_microvolt_per_K": {"300 K": [-511, -315, -137, -24], "600 K": [-599, -402, -209, -49], "900 K": [-647, -449, -253, -74]}, "conductivity_over_relaxation_time_1e18_per_ohm_m_s": {"300 K": [0.026, 0.26, 2.6, 23], "600 K": [0.025, 0.25, 2.4, 21], "900 K": [0.022, 0.22, 2.2, 19]}, "fermi_level_above_the_conduction_band_bottom_eV": {"300 K": [-0.1, -0.04, 0.03, 0.2], "600 K": [-0.26, -0.14, -0.02, 0.18], "900 K": [-0.45, -0.27, -0.08, 0.15]}, "conductivity_mass_in_electron_masses": {"300 K": [1.1, 1.1, 1.1, 1.2], "600 K": [1.1, 1.1, 1.2, 1.3], "900 K": [1.3, 1.3, 1.3, 1.5]}, "seebeck_mass_in_electron_masses": {"300 K": [1.7, 1.7, 1.7, 1.7], "600 K": [1.7, 1.7, 1.7, 1.6], "900 K": [1.7, 1.7, 1.7, 1.6]}, "highest_power_factor_over_relaxation_time_1e10_W_per_m_K2_s": {"300 K": 8.5, "600 K": 21, "900 K": 33}, "doping_at_that_power_factor_per_cm3": {"300 K": 2e+20, "600 K": 4e+20, "900 K": 6e+20}, "seebeck_coefficient_at_that_power_factor_microvolt_per_K": {"300 K": -139, "600 K": -149, "900 K": -163}, "gap_of_these_bands_eV": 2.12}, "ground_state": {"method": "r²SCAN", "program": "dft", "energy_above_hull_meV_per_atom": 0, "magnetic_order": "none"}, "notes_on_the_results": {"notes": ["The bands have a gap of 2.12 eV, against a gap of 2.18 eV without spin–orbit coupling.", "Within 0.3 eV of their bottom, the conduction bands have minima at Γ (one valley, shared by 2 bands)."]}, "run_times": {"this_property": ["r²SCAN+SOC single point with band energies, 2 runs (22 atoms, 4×4×4 k-mesh): 17 s (bands at 16 k-points) and 42 s (bands at 66 k-points) on 16 vCPUs.", "BoltzTraP2, band interpolation and Boltzmann transport (22 atoms, 15 bands, 42 irreducible k-points): 6 s on 4 vCPUs (Intel Xeon).", "BoltzTraP2, band interpolation and search for valleys (22 atoms, 15 bands, 42 irreducible k-points): 3 s on 4 vCPUs (Intel Xeon).", "Together these used 16 vCPU-minutes."]}}